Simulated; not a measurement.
{"formula": "CsTl3(SeO3)2", "space_group": "P-3", "property": "relaxed structure and formation energy", "method": {"name": "r²SCAN", "program": "our DFT code", "known_error": "On oxides and halides in our tests, it missed measured formation enthalpies by 0.07 eV per atom and volumes by 1% on average. Its competing phases and elements may have used any of our builds. Put on one zero, their energies agreed within 0.13 meV per atom in nine of ten, but about one magnetic run in fifty ended in another state."}, "notes": ["A learned potential took the relaxation's first steps, and DFT finished it. No distortion of lower symmetry was looked for, except any that an order of spins or orbitals brings, so the crystal may be unstable against one.", "The values with spin–orbit coupling rest on a further run, with no atom moved. All the others leave it out. In our tests on six compounds, our DFT code and VASP differed by 0.01 eV per atom on average in the coupling's effect on the formation energy.", "The hull is built from a list of measured and predicted phases of these elements, in the same method. Most of those were relaxed by a learned potential and then loosely by DFT, which in a few left the potential's cell as it was.", "Without spin–orbit coupling, which lowers free atoms of Tl, Pb, Bi and Po, the cohesive energy is too high.", "A label such as Tl1 counts that element's sites, in the structure's order.", "The formation energy is relative to bcc Cs, hcp Tl, trigonal Se and O₂ molecules.", "Our list of phases has no other structure of this formula, so none was compared.", "The gap in r²SCAN is typically 20 to 30% too narrow, by our tests.", "With spin–orbit coupling a gap in r²SCAN is usually too narrow, so it needn't be nearer the real one than the gap without."], "values": {"formation_energy_eV_per_atom": -1.044, "energy_above_hull_meV_per_atom": 40, "cohesive_energy_eV_per_atom": 3.46, "band_gap_eV": 3.21, "gap_is_direct": false, "least_direct_gap_eV": 3.44, "density_g_per_cm3": 6.42, "volume_Å3_per_atom": 21.54, "magnetic_order": "none", "formation_energy_with_spin_orbit_eV_per_atom": -1.0, "band_gap_with_spin_orbit_eV": 2.86, "least_direct_gap_with_spin_orbit_eV": 3.04, "dimensions_of_bonding": 3, "is_polar": false, "nearest_neighbours_Å": {"Se–O": 1.7, "Tl–O": 2.71, "Cs–O": 3.0}, "neighbours": {"Cs": "6 O at 3.00 Å [CsO₆ octahedron, angles 82 to 98°]", "Tl1": "6 O at 2.91 Å [TlO₆ octahedron, angles 85 to 95°]", "Tl2": "3 O at 2.71 Å [TlO₃ trigonal pyramid]", "Se": "3 O at 1.70 Å [SeO₃ trigonal pyramid]", "O": "1 Se at 1.70 Å, 2 Tl at 2.71 and 2.91 Å and 1 Cs at 3.00 Å"}, "shortest_distances_of_other_pairs_Å": {"Cs–Tl": 3.76}, "lowest_mixture_of_other_formulas": [{"formula": "Tl2SeO3", "space_group": "P2_1/c", "share_of_atoms": 0.667, "formation_energy_eV_per_atom": -0.916, "structure_is_from": "OQMD"}, {"formula": "Cs3Tl(SeO3)2", "space_group": "P-3m1", "share_of_atoms": 0.333, "formation_energy_eV_per_atom": -1.42, "structure_is_by_analogy": true}], "energy_above_that_mixture_meV_per_atom": 40}, "structure": {"cell": {"a": 6.299, "c": 7.525}, "sites": [["Cs", "1a", 0, 0, 0], ["Tl", "1b", 0, 0, 0.5], ["Tl", "2d", "1/3", "2/3", 0.1588], ["Se", "2d", "1/3", "2/3", 0.6442], ["O", "6g", 0.1107, 0.4048, 0.7404]], "relaxed_in": "r²SCAN", "before_relaxation": {"source": "a calculated one, made by putting other elements into a structure from the Materials Project or the Crystallography Open Database and relaxing it with the learned potential PET-OMat", "space_group": "P-3", "cell": {"a": 6.457, "c": 7.621}, "sites": [["Cs", "1a", 0, 0, 0], ["Tl", "1b", 0, 0, 0.5], ["Tl", "2d", "1/3", "2/3", 0.1634], ["Se", "2d", "1/3", "2/3", 0.6502], ["O", "6g", 0.1145, 0.4043, 0.7453]]}}, "notes_on_the_results": {"notes": ["Through its 6 O, Tl1 shares corners with 6 Tl (Tl–O–Tl 105°) and 6 Se. Through its 3 O, Tl2 shares corners with 3 Tl (Tl–O–Tl 105°) and 3 Se. Through its 3 O, Se shares corners with 6 Tl. That count leaves out Cs.", "No moments survive from a start with parallel spins.", "The band gap is indirect, from Γ to a point near k = (0, 0.34, 0.14). The least direct gap lies at a point near k = (0.14, 0, 0). Here k is in the reciprocal axes of the conventional cell."]}, "run_times": {"relaxation_and_ground_state": ["The learned potential PET-MAD, first guess at the structure, which DFT may not use (12 atoms): 30 s on 4 vCPUs (AMD EPYC).", "Our DFT code, r²SCAN single point, 3 runs (12 atoms): from 8 s (24 k-points) to 16 s (144 k-points) on 4 vCPUs (Intel Xeon), summing to 37 s.", "Our DFT code, r²SCAN relaxation (12 atoms, 36 k-points, 5 steps): 15 s on 4 vCPUs (Intel Xeon).", "Our DFT code, r²SCAN single point with band energies (12 atoms, 36 k-points, bands at 75 k-points): 11 s on 16 vCPUs (Intel Xeon).", "Our DFT code, r²SCAN single point with band energies, 2 runs (12 atoms, 36 k-points): 13 s (bands at 42 k-points) and 21 s (bands at 66 k-points) on 4 vCPUs (Intel Xeon).", "Our DFT code, r²SCAN+SOC single point with band energies, 2 runs (12 atoms, 24 k-points): 7 s (bands at 10 k-points) and 14 s (with a search for the band edges over many further k-points) on 16 vCPUs (Intel Xeon).", "Together these used 16 vCPU-minutes."]}}